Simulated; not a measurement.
{"formula": "Sr2AgAl3Ge4", "space_group": "P-4m2", "property": "optical response and colour of a metal", "method": {"name": "r²SCAN", "program": "dft", "known_error": "In our tests on 21 metals, its reflectance near 633 nm missed the measured one by 4 percentage points in the median, but by 19 to 28 in copper, TiN and AuAl₂, and in an earlier test by 38 in VN."}, "notes": ["The spectrum is that of independent particles, without local fields or spin–orbit coupling. The free electrons' damping isn't calculated, but taken as 0.1 eV. The transitions between bands are smeared by 0.1 eV, and their lifetimes, which would smooth peaks and dips, are left out.", "A reflectance is a flat surface's at normal incidence, and the colour is that of its mirror reflection in daylight. They and ε are means over polarisations. The film is free-standing and has that mean ε, and the sunlight is AM1.5G. The sphere is far smaller than the wavelength, and a value for a range is a mean over photon energy.", "The lowest plasmon is taken as the first energy at which ε₁ rises through zero with an ε₂ under 2, or under 5 if that zero is sharp. The strongest peak of energy loss can lie far higher. Over 8 eV ε₁ often grazes zero, so the plasmon can be many eV wide, and another zero could have counted. Its energy hasn't been tested against measurement."], "values": {"unscreened_plasma_energy_of_free_electrons_eV": 4.54, "least_unscreened_plasma_energy_over_polarisations_eV": 1.45, "polarisation_of_plasmon_and_onset": "across c", "lowest_plasmon_eV": 13.52, "interband_onset_eV": null, "reflectance_percent": {"450 nm": 54, "550 nm": 51, "633 nm": 51, "650 nm": 51}, "permittivity_at_633_nm": {"ε1": 7.6, "ε2": 20}, "interband_ε2": {"0.5 eV": 42, "0.75 eV": 22, "1 eV": 15, "1.25 eV": 8.2, "1.5 eV": 9.7, "2 eV": 20, "3 eV": 19, "5 eV": 5.9}, "colour_CIELAB": {"L*": 77, "a*": -1, "b*": -3, "C*": 3}, "sunlight_absorbed_by_an_opaque_piece_percent": 43, "daylight_through_a_10_nm_film_percent": 20, "width_of_hyperbolic_range_eV": 0.65, "absorption_of_a_small_sphere_in_water_um2_per_um3": {"400 to 700 nm": 12, "700 to 1350 nm": 5.8}, "mean_interband_ε2_from_800_to_2500_nm": 17}, "structure": {"cell": {"a": 4.587, "c": 10.28}, "sites": [["Sr", "2g", 0, 0.5, 0.2544], ["Ag", "1a", 0, 0, 0], ["Al", "1b", 0.5, 0.5, 0], ["Al", "2g", 0, 0.5, 0.6184], ["Ge", "1c", 0.5, 0.5, 0.5], ["Ge", "1d", 0, 0, 0.5], ["Ge", "2g", 0, 0.5, 0.8621]], "relaxed_in": "r²SCAN", "starting_structure": "a calculated one from the Alexandria database"}, "ground_state": {"method": "r²SCAN", "program": "dft", "energy_above_hull_meV_per_atom": 96, "magnetic_order": "none"}, "notes_on_the_results": {"notes": ["The free electrons' plasma energy is 4.54 eV (5.5 across c and 1.4 along c). The plasmon is given for light polarised across c, where the crystal conducts best. That polarisation's ε₁ first rises through zero at 1.54 eV, but with an ε₂ of 12 that is too damped to count as a plasmon. The lowest zero that is sharp, or has little loss, is the plasmon at 13.52 eV.", "Up to 8 eV, the mean ε₂ of the transitions between bands has a local peak of 24 at 2.4 eV. For light polarised across c, the ε₂ of the transitions between bands is already over 1 at 0.3 eV, the lowest energy that is looked at, so no onset is given. A clear window, in which it stays under 1 just above the plasmon, is looked for only where the plasmon lies under 5 eV.", "At 633 nm, depending on the polarisation, it reflects 48% across c and 56% along c, a contrast of 8 points.", "Between 0.5 and 5 eV, a small sphere of it in water absorbs with its most prominent peak at 1.46 eV, where its cross-section for each volume is 9.8 μm² per μm³ and ε is −3.4 + 11i for the polarisation that absorbs most. By 5 eV that cross-section has risen further, to 81. The sphere's plasmon needs ε₁ near −3.5 and a small ε₂.", "From 0.65 eV to 1.30 eV the crystal is hyperbolic: ε₁ is negative for one polarisation and positive for another, and in both larger in size than ε₂. The loss matters least at 1.12 eV, where ε is −24 + 15i across c and 18 + 6.8i along c. Its lower end is set by the positive ε₁, and just beyond it ε is 11 + 11i along c. Its upper end is set by the negative ε₁, and just beyond it ε is −11 + 11i across c."]}, "run_times": {"this_property": ["r²SCAN single point with independent-particle optics (10 atoms, 294 k-points, 147-point k-mesh for the optics, 126 bands, k·p interpolation between the k-points): 77 s on 4 vCPUs (AMD EPYC)."]}}